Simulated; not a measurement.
{"formula": "Sc6CrGa2", "space_group": "P-62m", "property": "Bader charges", "method": {"name": "r²SCAN, with Bader's analysis of the density", "program": "our DFT code", "known_error": "In our tests on over 100 crystals, our DFT code's and VASP's mean charges of an element differed by 0.01 e in the median, and by about 0.3 e at most, in perchlorates, where our DFT code's match a calculation with all the electrons."}, "notes": ["Sites are numbered by element in the order of the structure's list, and are given only where an element's atoms differ by 0.05 e or more.", "A Bader charge is not an oxidation state: in a salt it's usually smaller, and in an alloy it also counts how the atoms share the space.", "Our own script averages the atoms' charges, and gives any maximum of the density on a bond between two like atoms of a non-metal or metalloid to those atoms.", "Electrons between the atoms, as in an electride, count as an atom's unless the density has a maximum there.", "The remaining notes are on the crystal's structure and ground state.", "r²SCAN puts the magnetic metals Cr, Fe and Co too low in energy beside many of their compounds, so one that has been made can seem unstable, most of all where that element is among its competing phases.", "r²SCAN can give a metal moments that are too large, or that the real one lacks, and can choose the wrong order."], "values": {"mean_charges_e": {"Sc": 1.23, "Cr": -2.85, "Ga": -2.26}, "charges_of_unlike_sites_e": {"Sc1": 1.31, "Sc2": 1.14}, "mean_basin_volumes_Å3": {"Sc": 14.5, "Cr": 36.9, "Ga": 33.9}}, "structure": {"cell": {"a": 7.885, "c": 3.558}, "sites": [["Sc", "3f", 0.3962, 0, 0], ["Sc", "3g", 0.7313, 0, 0.5], ["Cr", "1a", 0, 0, 0], ["Ga", "2d", "1/3", "2/3", 0.5]], "relaxed_in": "r²SCAN", "starting_structure": "a calculated one from the Alexandria database"}, "ground_state": {"method": "r²SCAN", "program": "our DFT code", "energy_above_hull_meV_per_atom": 53, "magnetic_order": "ferromagnetic"}, "run_times": {"this_property": ["Our DFT code, r²SCAN single point with Bader charges (9 atoms, 686 k-points, spin-polarised): 34 s on 16 vCPUs (AMD EPYC)."]}}